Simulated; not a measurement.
{"film": "amorphous In–Ga oxide (In:Ga = 2:1)", "defect": "an oxygen vacancy", "method": "Plane-wave PAW DFT in VASP 6.6.1, with the potentials In_d, Ga_d_GW, Zn, O and H, at 450 eV, in a periodic amorphous cell of about 72 metal atoms, made self-consistent at the one k-point (¼, ¼, ¼). Each run begins with a rough one in PBEsol, which in a charged cell gives a BRMIX warning, as it starts from neutral atoms. Every run is a single point at a structure that r²SCAN relaxed in our DFT code, in a cell that a learned potential had quenched. A defect's structure is a minimum from a search about one site. It needn't be the lowest there, nor its charge the stable one. The cell has one defect for about 100 O, and a uniform background cancels any charge. Its O are matched to the perfect film's by the least movement, which also names any vacant site, and a distance from the defect is from the nearest of that site and its H. r²SCAN and LAK are meta-GGAs, and HSE06 is a screened hybrid. A quadrupole coupling, as NMR sees it, is C_Q = eQV_zz/h, where V_zz is the largest principal value in size of the electric field gradient at the nucleus, with the atoms at rest and no spin. η is that tensor's asymmetry, from 0 to 1, and near 1 the sign of C_Q means little. Q is 2.85783 for ²H, −25.58 for ¹⁷O, 772 for ¹¹⁵In, 107 for ⁷¹Ga and 122 for ⁶⁷Zn, in mb (Pyykkö, Mol. Phys. 116, 1328, 2018), the last good to 8%. The cores are frozen, so their polarisation is left out. The atoms described are any H, any hydroxyl's O, the nearest metal to any H on metal and, where electrons are trapped, the nearby metal or pair of metals whose spheres gain most s electrons in r²SCAN. Beside an H, those must also match the metals that hold the electrons in our DFT code. If that leaves no O or no metal, the most changed one is added, which is that within 4 Å whose 1s level the defect moves most, up or down. In, Ga and Zn count as bonded to O within 2.65, 2.35 and 2.5 Å, and to H within 2.45, 2.2 and 2.25, and H to O within 1.3.", "film's_making": "The film is modelled by 8 cubic, periodic and stoichiometric cells of 180 atoms, with no surface and no hydrogen of their own. A learned potential cooled each from a melt, at 10 K/ps from 1,900 to 700 K, at no pressure. r²SCAN relaxed the cells to zero pressure, though a cube keeps a shear stress of about 1 GPa, and aged them: it put a vacancy (neutral, and +2) or a proton at each O, or a hydride beside each metal atom, relaxed, undid that and relaxed again, and kept any form that was over 0.04 eV lower with no O–O or metal–metal bond. A wider search can still find lower ones. A sputtered or ALD film isn't made so, and its structure may differ.", "known_errors": "Against PySCF's r²SCAN with all electrons in 11 small molecules, the gradients at In, Ga and Zn were on average 10 to 12% too small with the usual potentials, and 2 to 4% with semicore ones, which free the next s and p shells. With either they were about 4% too small at O, and 3% too large at H. In four cells of amorphous InGaZnO₄, semicore potentials raised In's by 10%, Ga's by 9% and Zn's by 4%. No value here is corrected for that. In five defects' cells with the usual potentials, a cutoff of 600 eV or four k-points moved an element's in r²SCAN by under 1% on average. No larger cell was tried, and no second code has repeated a film.", "lab_check": "Against seven measured couplings of Zn, Ga and O in crystalline oxides and hydroxides, r²SCAN's median miss was 20%, which misses our bar of 15%, LAK's 20% and HSE06's 18%. r²SCAN's were 20 to 26% too small at three Ga, 43% at the one Zn, and up to 17% too large at three O. With semicore potentials, which we tried afterwards, its median miss was 18%. We found none at In or H, or in a film.", "series": "Quadrupole couplings: oxygen vacancies in amorphous In–Ga oxide (In:Ga = 2:1)", "cell": {"name": "cell 4, site 86", "atoms_with_no_defect": "In48 Ga24 O108", "side_Å": 13.19, "film's_density_g/cm³": 6.44}, "charge": "+2", "metals_about_the_vacant_site_in_the_perfect_film": "In2Ga", "atoms_within_4_Å_of_the_defect_or_described_below,_by_their_numbers_in_this_cell,_xyz_in_Å": "the vacant site: 0.00 0.00 0.00; Ga 57: 1.89 -0.17 -0.56; O 142: 1.16 1.59 -0.52; In 24: -0.64 1.08 -1.76; O 126: 1.50 -1.69 0.36; O 174: -1.68 1.63 -0.03; O 92: 0.78 -0.48 -2.32; In 32: -2.22 0.13 1.40; O 113: -2.23 -1.72 0.51; O 81: -0.59 -0.34 2.85; O 79: 2.72 0.41 1.17; In 45: 1.47 -0.88 2.49; O 77: -2.07 -0.47 -2.50; Ga 66: 2.32 2.30 0.99; In 37: -0.60 3.37 0.94; O 154: 0.74 2.54 2.40; O 94: 3.41 -0.02 -1.60; In 2: -3.27 -1.59 -1.26; In 1: 1.55 -3.49 -0.73; O 148: 0.61 2.12 -3.22; O 156: -2.27 1.81 2.60; In 27: -0.48 -1.73 -3.50", "about_this_form": ["A wider search in r²SCAN has since found a lower form at this site and charge."], "nuclei": [{"nucleus": "¹⁷O of atom 79", "is": "the most changed O within 4 Å", "neighbours_(and_how_many_O_each_metal_has)": "Ga at 1.93 Å (6 O), Ga at 2.02 Å (5 O), In at 2.22 Å (6 O), In at 2.23 Å (6 O)", "from_the_defect_Å": 3.0, "in_the_perfect_film": "Ga at 1.85 Å (5 O), Ga at 2.05 Å (5 O), In at 2.18 Å (6 O), In at 2.29 Å (7 O)", "moved_from_there_Å": 0.23, "in_the_perfect_film_in_r²SCAN": {"C_Q_MHz": -2.44, "η": 0.7}, "C_Q_MHz": {"r²SCAN": 2.19, "LAK": 2.07, "HSE06": 2.29}, "η": {"r²SCAN": 0.91, "LAK": 0.93, "HSE06": 0.91}}, {"nucleus": "¹¹⁵In of atom 37", "is": "the most changed metal within 4 Å", "neighbours": "O at 2.09, 2.15, 2.16, 2.23 and 2.27 Å; nearest metal Ga at 3.12 Å", "from_the_defect_Å": 3.55, "in_the_perfect_film": "O at 2.09, 2.17, 2.18, 2.18, 2.24 and 2.41 Å; nearest metal Ga at 3.12 Å", "moved_from_there_Å": 0.32, "in_the_perfect_film_in_r²SCAN": {"C_Q_MHz": -213, "η": 0.74}, "C_Q_MHz": {"r²SCAN": -224, "LAK": -222, "HSE06": -236}, "η": {"r²SCAN": 0.67, "LAK": 0.66, "HSE06": 0.66}}], "other_atoms_within_4_Å": {"columns": "the atom (and its neighbours), its distance from the defect in Å, C_Q in MHz in the perfect film in r²SCAN, the same here in r²SCAN, LAK and HSE06, and η here in r²SCAN", "rows": ["Ga 57 (5 O) 1.98 23.0 -21.5 -21.7 -22.4 0.50", "O 142 (In2Ga2, was In3Ga) 2.03 -3.02 2.75 2.60 2.88 0.70", "In 24 (6 O, was 7 O) 2.16 284 -185 -183 -194 0.43", "O 126 (In2Ga, was In3Ga) 2.29 2.98 5.33 4.95 5.59 0.07", "O 174 (In3, was In3Ga) 2.35 -2.66 2.51 2.24 2.74 0.39", "O 92 (In3Ga) 2.49 2.81 2.78 2.68 2.85 0.72", "In 32 (5 O) 2.63 -268 -371 -368 -393 0.98", "O 113 (In3) 2.86 5.42 3.84 3.51 4.00 0.54", "O 81 (In4) 2.93 -2.54 -2.34 -2.20 -2.49 0.97", "In 45 (6 O) 3.02 188 -117 -115 -122 0.43", "O 77 (In4) 3.28 2.19 2.13 2.04 2.22 0.29", "Ga 66 (6 O, was 5 O) 3.41 19.6 -13.7 -13.7 -14.2 0.71", "O 154 (In2Ga2) 3.57 2.71 2.95 2.79 3.09 0.03", "O 94 (In2Ga2) 3.76 4.07 3.90 3.73 4.00 0.74", "In 2 (5 O) 3.85 -156 -118 -116 -124 0.73", "In 1 (5 O) 3.89 133 -148 -146 -154 0.54", "O 148 (In3Ga) 3.90 -1.72 -2.45 -2.29 -2.53 0.52", "O 156 (In3) 3.90 4.97 4.24 3.92 4.49 0.49", "In 27 (6 O) 3.93 -168 -142 -140 -151 0.62"]}, "run_times": ["r²SCAN ground state, with core levels and field gradients, in VASP, 2 runs (179 to 180 atoms): 510 to 1,107 s each on 16 vCPUs (AMD EPYC).", "LAK ground state, with core levels and field gradients, in VASP (179 atoms): 1,128 s on 16 vCPUs (AMD EPYC).", "HSE06 ground state, with core levels and field gradients, in VASP (179 atoms): 2,595 s on 16 vCPUs (Intel Xeon)."]}